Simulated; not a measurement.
{"formula": "Ba4LaMn3O12", "space_group": "R-3m", "property": "lattice thermal conductivity", "of": {"temperature_K": 300}, "method": {"name": "the phonons' Boltzmann equation with three-phonon, four-phonon and isotope scattering but none by electrons or spins, and wave-like tunnelling between branches, on forces from r²SCAN+U", "program": "The DFT code, phono3py 4.13 and FourPhonon 1.3, with our own scripts for the force constants", "known_error": "In our test on six metals, against the lattice's part in published calculations that have the electrons' scattering, three came within 15% and three were about 2 to 4 times too high, and four carbides and nitrides that we checked for their high values were 4 to 9 times too high."}, "notes": ["The crystal is taken as perfectly ordered, and any mixing of its elements on one kind of site, as in a solid solution, would usually lower the conductivity, and greatly if their masses differ widely.", "The conductivity is a mean over directions, for the perfect lattice as it is at 0 K, whether or not that survives to this temperature.", "The force constants were fitted to the forces in 70 randomly displaced supercells, without the long-range forces of Born charges, which need a gap.", "The forces are those of the ferromagnetic state that was calculated, at 0 K. Heat that the spins carry is left out, and so is their scattering of phonons. That scattering would lower the lattice's part, above all where the spins are disordered.", "The strongest bonds set the cubic forces' share, which says little of a loosely held atom.", "The carriers' medians are weighted by the heat that each mode carries, and that of the free path needn't be the product of the other two. These medians follow whichever modes still carry the heat, so more scattering can raise them.", "Branches are counted from the lowest at each wavevector.", "The phonons' mesh has 441 wavevectors, and a listed mode's share of the heat is that of all its equivalent wavevectors together. The modes nearest Γ also stand for the longer waves that the mesh misses, so their shares, and those of the lowest frequencies, depend on the mesh. The four-phonon rates are sampled at random, so the lifetime and share of a mode that is scattered mostly that way can be far off.", "Tunnelling between branches is in the conductivity, and is left out of the shares of the heat and of the medians.", "An element's sites are numbered in the order in which the structure lists them.", "The heat capacity and the diffusivity too are the vibrations' alone.", "The supercells' electrons are smeared by 0.2 eV, which weakens any anomaly that comes from the Fermi surface.", "Wavevectors q are in the reciprocal axes of the conventional cell.", "The remaining notes are on the crystal's structure and ground state.", "r²SCAN+U can choose the wrong magnetic order, or give one to a crystal that really has none."], "caution": "Some of these results are doubtful; see the notes after them.", "values": {"conductivity_W_per_m_K": 1.3, "conductivity_by_axis_W_per_m_K": {"a": 1.3, "b": 1.3, "c": 1.3}, "isotopically_pure_conductivity_W_per_m_K": 1.3, "conductivity_in_100_nm_grains_W_per_m_K": 1.2, "conductivity_by_axis_within_one_100_nm_grain_W_per_m_K": {"a": 1.2, "b": 1.2, "c": 1.3}, "frequency_below_which_heat_is_carried_in_100_nm_grains_cm-1": {"50%": 66, "90%": 304}, "percent_of_heat_by_the_lowest_three_branches_in_100_nm_grains": 42, "lattice_thermal_diffusivity_mm2_per_s": 0.55, "isochoric_heat_capacity_MJ_per_m3_K": 2.34, "heat_carriers": {"median_free_path_nm": 3.0, "median_speed_km_per_s": 2.1, "median_lifetime_ps": 1.8, "percent_of_heat_capacity_that_carries_half_the_heat": 2.6}, "frequency_below_which_heat_is_carried_cm-1": {"50%": 63, "90%": 294}, "percent_of_heat_by_frequency_cm-1": {"0 to 50": 33, "50 to 100": 29, "100 to 150": 16, "150 to 200": 5, "200 to 250": 5, "250 to 300": 2, "300 to 350": 2, "350 to 400": 2, "400 to 450": 2, "over 450": 3}, "percent_of_heat_by_branch": {"1": 14, "2": 19, "3": 11, "4": 8, "5": 3, "6": 2, "7 to 60": 43}, "modes_that_carry_the_most_heat": [{"branch": 2, "at": "q = (1/7, 0, 0)", "equivalent_wavevectors": 6, "frequency_cm-1": 28, "speed_km_per_s": 2.8, "lifetime_ps": 11, "percent_of_heat": 4.1}, {"branch": 4, "at": "q = (0, 1/7, 1/3)", "equivalent_wavevectors": 6, "frequency_cm-1": 51, "speed_km_per_s": 4.1, "lifetime_ps": 5.6, "percent_of_heat": 3.7}, {"branch": 3, "at": "q = (1/7, 0, 0)", "equivalent_wavevectors": 6, "frequency_cm-1": 48, "speed_km_per_s": 4.2, "lifetime_ps": 3.5, "percent_of_heat": 2.9}, {"branch": 3, "at": "q = (0, 0, 1/3)", "equivalent_wavevectors": 2, "frequency_cm-1": 20, "speed_km_per_s": 5.0, "lifetime_ps": 20, "percent_of_heat": 2.4}, {"branch": 2, "at": "q = (1/7, 0, 1/3)", "equivalent_wavevectors": 6, "frequency_cm-1": 30, "speed_km_per_s": 2.8, "lifetime_ps": 7.2, "percent_of_heat": 2.3}, {"branch": 2, "at": "q = (0, 1/7, 1/3)", "equivalent_wavevectors": 6, "frequency_cm-1": 29, "speed_km_per_s": 2.8, "lifetime_ps": 7.3, "percent_of_heat": 2.2}, {"branch": 3, "at": "q = (1/7, 0, 1/3)", "equivalent_wavevectors": 6, "frequency_cm-1": 50, "speed_km_per_s": 4.1, "lifetime_ps": 2.8, "percent_of_heat": 1.9}, {"branch": 4, "at": "q = (0, 1/7, 2/3)", "equivalent_wavevectors": 6, "frequency_cm-1": 56, "speed_km_per_s": 3.1, "lifetime_ps": 4.9, "percent_of_heat": 1.4}], "heat_capacity_weighted_anharmonic_linewidth_percent_of_frequency": 4.2, "cubic_forces_at_classical_thermal_displacements_percent_of_harmonic": 17, "four_phonon_percent_of_heat_carrying_phonons_scattering": 19, "tunnelling_percent_of_conductivity": 28}, "structure": {"cell": {"a": 5.828, "c": 29.748}, "sites": [["Ba", "6c", 0, 0, 0.131], ["Ba", "6c", 0, 0, 0.2737], ["La", "3a", 0, 0, 0], ["Mn", "3b", 0, 0, 0.5], ["Mn", "6c", 0, 0, 0.4137], ["O", "18h", 0.146, 0.854, 0.4598], ["O", "18h", 0.1553, 0.8447, 0.6166]], "relaxed_in": "r²SCAN+U (U = 1.7 eV on Mn)", "starting_structure": "a guess, made by putting other elements into another crystal's structure, and relaxing or resizing it with learned potentials"}, "ground_state": {"method": "r²SCAN+U", "program": "dft", "energy_above_hull_meV_per_atom": 45, "magnetic_order": "ferromagnetic", "kind_of_order_is_decided_in_this_method": false}, "notes_on_the_results": {"notes": ["In r²SCAN+U the crystal has no gap, or one of under 0.1 eV. Heat that electrons carry, which is most of a good metal's, is left out, and so is their scattering of phonons. In our test, InAs, InSb and black phosphorus, whose calculated gaps are under 0.1 eV, came within 13% of their measured conductivities. Cu, TiC and θ-TaN came within 15% of the lattice's part in published calculations that have that scattering, but W was 4 times as high. Al was about 2 to 3.5 times as high as published even without it. TiN, HfN, TaC and NbC, which were checked for their high values, were 4 to 9 times as high as published lattice parts.", "The conductivity would be 20% higher without four-phonon scattering, and 1% lower in the relaxation-time approximation.", "Our own correction for the longest sound waves, which phono3py's mesh samples poorly, gives 7% of the conductivity.", "The grains' walls are taken to scatter every phonon. The conductivity in grains includes 0.37 W/(m K) of tunnelling, which was calculated again with the walls' scattering added to the modes' widths. The values by axis within one grain include tunnelling.", "Tunnelling isn't calculated again for the mean values without four-phonon scattering and with one isotope of each element, but is held at 0.37 W/(m K).", "By the fitted force constants, the lowest optical mode at Γ is 42 cm⁻¹, with 61% of its kinetic energy on O (57% on O2), 27% on Ba (21% on Ba2) and 12% on Mn (12% on Mn2); and the lowest mode of the waves that double the cell, at q = (0, 0, 3/2), is 35 cm⁻¹, moving the atoms mostly perpendicular to c, with 35% of its kinetic energy on Ba (29% on Ba2), 30% on O (26% on O2), 21% on La and 15% on Mn (15% on Mn2). Under 40 cm⁻¹ the fit can be off by tens of cm⁻¹, and can hide a weak instability. A mode can be low because its atoms are heavy, so these shares needn't show which atom is held most loosely.", "At 300 K its phonons are strongly damped. Heat then also shifts their frequencies, which is left out, and can change the value by a third or more.", "A separate calculation of its harmonic spectrum, by frozen waves, found no imaginary mode at its own wavevectors.", "The remaining notes are on the crystal's structure and ground state.", "The magnetic order is undecided, since the lowest states are too close to rank with confidence.", "The ground state's Fermi level lies about 0.2 eV below a gap of about 2.7 eV, with 1 hole between them for every 20 atoms. A functional without exact exchange, or a high symmetry, can spread out a carrier that the real crystal traps.", "The crystal comes out as a metal with its U, which suits insulators: a U favours moments, and an order of charges or orbitals that would open a gap can be missed."]}, "run_times": {"this_property": ["Drawing of randomly displaced supercells: 2 s on 4 vCPUs (AMD EPYC).", "r²SCAN+U single point, 74 runs (spin-polarised): from 63 s (60 atoms, 20 k-points) to 7.8 min (100 atoms, 48 k-points) on 16 vCPUs, summing to 3.2 h.", "phono3py and FourPhonon, phonon Boltzmann transport with three-phonon scattering and randomly sampled four-phonon processes, after a fit of force constants to given forces (20 atoms, 441 three-phonon q-points): 7.2 min on 16 vCPUs (Intel Xeon).", "Together these used 54 vCPU-hours."]}}